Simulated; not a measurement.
{"formula": "Cu2Co3MnO8", "space_group": "P4_332", "property": "relaxed structure and formation energy", "method": {"name": "r²SCAN+U (U = 2.3 eV on Co and 1.7 eV on Mn)", "program": "dft", "known_error": "On oxides and halides with a U in our tests, it missed measured formation enthalpies by 0.03 eV per atom and volumes by 1% on average. Its competing phases and elements may have used any of our builds. Put on one zero, their energies agreed within 0.13 meV per atom in nine of ten, but about one magnetic run in fifty ended in another state."}, "notes": ["A learned potential took the relaxation's first steps, and DFT finished it. No distortion of lower symmetry was looked for, except any that an order of spins or orbitals brings, so the crystal may be unstable against one.", "The hull is built from a list of measured and predicted phases of these elements, in the same method. Most of those were relaxed by a learned potential and then loosely by DFT, which in a few left the potential's cell as it was.", "The energies of the metals with a U, and of O₂, F₂ and Cl₂, each have a shift that is fitted to measured formation enthalpies.", "A label such as O1 counts that element's sites, in the structure's order.", "The formation energy is relative to fcc Cu, Co's fitted energy, Mn's fitted energy and O₂'s fitted energy.", "Our list of phases has no other structure of this formula, so none was compared.", "r²SCAN binds monovalent Cu in oxides too weakly against divalent Cu and the metal, by about 0.1 eV for each Cu atom in our test against measurement. So it makes Cu₂O unstable against CuO and Cu, though the real one is stable.", "r²SCAN+U can choose the wrong magnetic order, or give one to a crystal that really has none."], "caution": "Some of these results are doubtful; see the notes after them.", "values": {"formation_energy_eV_per_atom": -1.257, "energy_above_hull_meV_per_atom": 33, "band_gap_eV": 0.0, "states_at_fermi_level_per_eV_per_atom": 0.25, "unenhanced_sommerfeld_coefficient_mJ_per_K2_per_mol_of_atoms": 0.59, "density_g_per_cm3": 6.09, "volume_Å3_per_atom": 9.49, "magnetic_order": "ferrimagnetic", "kind_of_order_is_decided_in_this_method": true, "net_moment_μB_per_formula_unit": 2.0, "dimensions_of_bonding": 3, "is_polar": false, "nearest_neighbours_Å": {"Co–O": 1.91, "Cu–O": 1.91, "Mn–O": 1.92}, "neighbours": {"Cu": "4 O (1 at 1.91 and 3 at 1.96 Å) [CuO₄ tetrahedron]", "Co": "6 O (2 at 1.91, 2 at 1.92 and 2 at 1.93 Å) [CoO₆ octahedron, angles 83 to 98°]", "Mn": "6 O at 1.92 Å [MnO₆ octahedron, angles 83 to 97°]", "O1": "3 Co at 1.91 Å and 1 Cu at 1.91 Å", "O2": "2 Co at 1.92 and 1.93 Å, 1 Mn at 1.92 Å and 1 Cu at 1.96 Å"}, "shortest_distances_of_other_pairs_Å": {"Co–Co": 2.86, "Co–Mn": 2.86, "Cu–Co": 3.31, "Cu–Mn": 3.39, "Cu–Cu": 3.47}, "lowest_mixture_of_other_formulas": [{"formula": "Co3O4", "space_group": "Fd-3m", "share_of_atoms": 0.5, "formation_energy_eV_per_atom": -1.309, "structure_is_from": "the Materials Project"}, {"formula": "CuO", "space_group": "C2/c", "share_of_atoms": 0.286, "formation_energy_eV_per_atom": -0.845, "structure_is_from": "the Materials Project"}, {"formula": "MnO2", "space_group": "P4_2/mnm", "share_of_atoms": 0.214, "formation_energy_eV_per_atom": -1.836, "structure_is_from": "the Materials Project"}], "energy_above_that_mixture_meV_per_atom": 33}, "structure": {"cell": {"a": 8.099}, "sites": [["Cu", "8c", 0.4961, 0.4961, 0.4961], ["Co", "12d", 0.125, 0.6248, 0.6252], ["Mn", "4a", 0.125, 0.125, 0.125], ["O", "8c", 0.3597, 0.3597, 0.3597], ["O", "24e", 0.1114, 0.112, 0.8882]], "relaxed_in": "r²SCAN+U (U = 2.3 eV on Co and 1.7 eV on Mn)", "before_relaxation": {"source": "a guess, made by putting other elements into another crystal's structure, and relaxing or resizing it with learned potentials", "space_group": "P4_332", "cell": {"a": 8.079}, "sites": [["Cu", "8c", 0.4955, 0.4955, 0.4955], ["Co", "12d", 0.125, 0.6267, 0.6233], ["Mn", "4a", 0.125, 0.125, 0.125], ["O", "8c", 0.3576, 0.3576, 0.3576], ["O", "24e", 0.1106, 0.114, 0.8891]]}}, "notes_on_the_results": {"notes": ["One compound that might be among its lowest competing phases, Cu₅Co₁₉O₃₂ (structure by analogy, space group R3m, with 56 atoms in its primitive cell), went uncalculated, so the energy above the hull may be too low.", "The states at the Fermi level are averaged over about 0.1 eV. Its bands overlap so little that this average may be what gives it most of them, so they and the Sommerfeld coefficient are only rough.", "Through its 4 O, Cu shares corners with 9 Co and 3 Mn. Through its 6 O, Co shares edges with 4 Co and 2 Mn, and corners with 6 Cu. Through its 6 O, Mn shares edges with 6 Co, and corners with 6 Cu.", "The relaxed crystal is itself among the listed phases, one built by analogy with a form of Li₂Co₃MnO₈.", "A distortion to a lower symmetry strains the crystal by up to 2.8% and shifts atoms by up to 0.07 Å, which is averaged out in the structure that is given.", "Occupations of the d shells' natural orbitals, out of 1 for each spin, with U = 2.3 eV on Co and 1.7 eV on Mn: Co, majority 0.99 × 2, 0.98, 0.35 × 2 and minority 0.99 × 3, 0.33, 0.32; Mn, majority 0.99 × 3, 0.56, 0.55 and minority 0.30 × 2, 0.11, 0.10 × 2.", "The electrons with a U may settle in several states, and this is the lowest that a search found in this cell.", "It has no gap, as the valence and conduction bands overlap, by at least 0.06 eV.", "The crystal comes out as a metal with its U, which suits insulators: a U favours moments, and an order of charges or orbitals that would open a gap can be missed."]}, "run_times": {"relaxation_and_ground_state": ["The learned potential PET-OMat, first guess at the structure, which DFT may not use (56 atoms): 12 s on 4 vCPUs (AMD EPYC).", "r²SCAN+U single point, 30 runs (56 atoms, spin-polarised): from 94 s (54 k-points, light settings) to 24 min (32 k-points, light settings) on 16 vCPUs, summing to 5.6 h.", "r²SCAN+U single point (56 atoms, 54 k-points, light settings): 5.0 min on 4 vCPUs (Intel Xeon).", "r²SCAN+U single point, 4 runs (56 atoms, spin-polarised): from 20 min to 43 min (both of those: 54 k-points, light settings) on 32 vCPUs (Intel Xeon), summing to 1.9 h.", "r²SCAN+U search for the lowest filling of the orbitals, 2 runs (56 atoms, 4 k-points, spin-polarised, light settings): 3.0 to 15 min each on 4 vCPUs (Intel Xeon).", "r²SCAN+U search for the lowest filling of the orbitals, 3 runs (56 atoms, 4 k-points, spin-polarised, light settings): 5.8 to 54 min each on 16 vCPUs, summing to 77 min.", "r²SCAN+U single point, 113 runs (spin-polarised): from 23 s (56 atoms, 32 k-points, light settings) to 20 min (56 atoms, 54 k-points, light settings) on 16 vCPUs, summing to 6.6 h.", "r²SCAN+U relaxation, 28 runs (56 atoms, spin-polarised): from 1.9 min (5×5×5 k-mesh, 4 steps) to 2.9 h (5×5×5 k-mesh, 38 steps) on 16 vCPUs, summing to 15 h.", "r²SCAN+U single point, with its SCF unconverged, 4 runs (56 atoms, spin-polarised): from 12 min (256 k-points) to 45 min (54 k-points, light settings) on 16 vCPUs, summing to 1.8 h.", "r²SCAN+U relaxation, with its SCF unconverged (56 atoms, 5×5×5 k-mesh, spin-polarised): 44 min on 16 vCPUs (Intel Xeon).", "r²SCAN+U relaxation (56 atoms, 5×5×5 k-mesh, spin-polarised, 8 steps): 3.3 h on 32 vCPUs (Intel Xeon).", "r²SCAN+U relaxation (56 atoms, 5×5×5 k-mesh, spin-polarised, 2 steps): 22 min on 16 vCPUs (Intel Xeon).", "r²SCAN+U single point with band energies, 4 runs (56 atoms, 180 k-points, spin-polarised): from 67 s (bands at 3 k-points) to 7.8 min (bands at 54 k-points) on 16 vCPUs, summing to 17 min.", "Together these used 677 vCPU-hours."]}}